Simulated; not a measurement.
{"property": "how strain changes a hop's barrier", "host": "zinc-blende BAs", "formula": "BAs", "defect": "an interstitial Cl", "symbol": "Cl_i", "method": "Plane-wave PAW DFT, in a supercell of 256 sites with one k-point away from Γ, Gaussian smearing of 0.01 eV and no symmetry, at 0 K and without vibrations, dispersion or spin–orbit coupling. The starts are the lowest form and the highest saddle of the lowest path for long-range travel that a search with elastic bands had found in r²SCAN, without strain and with an older build. r²SCAN relaxed the atoms to 0.005 eV/Å without strain, and to 0.01 at each strain of the series. The saddle, to twice those forces, came from a minimum-mode search that tested its curvature and order once but not its ends, and was mostly followed by relaxations across that mode and our own Newton steps along it. HSE06 and PBEsol each moved the atoms again, without strain. Each method has its own lattice and elastic constants, and its cutoff's middle is 450 eV in r²SCAN, 390 eV in HSE06 and 390 eV in PBEsol. Each relaxed cell was searched for lower electronic states. A strained one starts from the unstrained structure and magnetic order, so another form may come lower under strain. Dipoles come from the stress less the perfect supercell's, averaged over the defect's own symmetry. Charged formation energies have Kumagai and Oba's correction, with r²SCAN's static permittivity and its slope in the strain. Their dipoles take the band edge's own slope, in place of the program's estimated offset. A barrier is a plain difference of energies.", "known_error": "This kind missed its check against measurements. The main methods missed five measured migration volumes, all small, by 93% of their mean size on average. Only one was in a host with a gap, germanium, where r²SCAN has the right sign but over twice the size. No saddle's anisotropy was checked. A migration volume can depend on the supercell's size, mostly in oxides and Ge. In r²SCAN a larger supercell changed 13 of 77 migration volumes by over 10% and 0.5 Å³, with a median of 19% among those. Ten of them were among the 32 in oxides, and two among the five in Ge.", "definitions": "Strain and stress are positive in tension. The conventional cell's a lies along x and its b in the plane of x and y, and tensors are listed as xx, yy, zz, yz, xz and xy. The elastic dipole is minus the formation energy's slope in the strain, with the atoms' chemical potentials fixed. The relaxation volume is that energy's slope in the pressure, where 1 Å³ is 6.24 meV/GPa. It's the crystal's change of volume at a fixed number of sites. An atom's listed neighbours are only its nearest, and may leave out bonds that are over about a tenth longer. A charged defect's values depend on where its electrons go, and have the Fermi level tied to the valence band's top unless they name the conduction band. Where a strain splits either edge, dipoles and slopes take its mean. The barrier is the saddle's energy over the lowest form's, which needn't lie beside it, and leaves out the defect's formation. The migration dipole is the saddle's less the mean over the lowest form's orientations, and a positive migration volume means that pressure raises the barrier. Under biaxial strain the crystal is a film on the named plane with a free face, and under uniaxial stress a bar along the named direction with free sides, both by linear elasticity. Slopes are for the printed orientation under each equivalent plane or direction. The series takes at each sign the one that lowers the energy most, as if the defect could turn, and does so for the form and the saddle separately, so it gives the easiest copy of this hop, which needn't be enough for long-range travel. The barrier's slopes hold only while a strain splits the lowest form's orientations by less than kT.", "notes": ["This charge needn't be the stable one at a given Fermi level."], "host_crystal": {"space_group": "F-43m", "a_b_c_Å": {"r²SCAN": [4.785, 4.785, 4.785], "HSE06": [4.771, 4.771, 4.771], "PBEsol": [4.768, 4.768, 4.768]}, "volume_per_atom_Å3": {"r²SCAN": 13.69, "HSE06": 13.58, "PBEsol": 13.55}, "bulk_modulus_GPa": {"r²SCAN": 140, "HSE06": 146, "PBEsol": 140}, "elastic_constants_in_r²SCAN_GPa": {"C11": 289, "C12": 66, "C44": 157}, "band_gap_eV": {"r²SCAN": 1.38, "HSE06": 1.82, "PBEsol": 1.08}, "gap_under_pressure_meV_per_GPa": {"r²SCAN": -7.0, "HSE06": -6.7, "PBEsol": -7.1}}, "lowest_form": {"charge": 1, "net_spin_μB": 0, "structure_in_r²SCAN": {"point_group_within_0.04_Å": "1", "in_words": "One Cl lies between the sites, with 1 B at 1.77 Å and 1 As at 2.09 Å. One B has 1 Cl at 1.77 Å and 3 As at 2.01 to 2.12 Å, and lies 0.64 Å from a site of B, which in the perfect crystal has 4 neighbours at a mean 2.07 Å. The host's other largest moves are As by 0.81 Å and As by 0.35 Å.", "nearest_atoms_Å": ["B -0.19 0.71 0.48", "Cl 0.19 -0.71 -0.48", "As 1.36 1.62 1.39", "As -1.15 1.71 -1.02", "As 1.91 -1.23 -1.55", "As -1.25 -0.77 1.56"]}, "Bader_charges_and_volumes_in_r²SCAN": "Cl -0.75 e and 16.6 Å³; B +0.47 e and 7.7 Å³; the perfect host's As -0.21 e and 18.7 Å³; the perfect host's B +0.21 e and 8.7 Å³", "elastic_dipole_eV": {"r²SCAN": [22.4, 21.2, 21.2, 11.2, -12.9, -9.9], "HSE06": [22.2, 20.9, 21.1, 11.2, -12.8, -10.0], "PBEsol": [21.0, 19.9, 19.9, 10.3, -12.0, -9.0]}, "relaxation_volume_Å3": {"r²SCAN": 24.6, "HSE06": 23.6, "PBEsol": 23.1}, "relaxation_volume_with_the_Fermi_level_at_the_conduction_band_Å3": {"r²SCAN": 23.5, "HSE06": 22.5, "PBEsol": 22.0}}, "saddle": {"charge": 1, "net_spin_μB": 0, "structure_in_r²SCAN": {"point_group_within_0.04_Å": "m", "in_words": "One Cl lies between the sites, with 1 B at 1.85 Å and 1 As at 2.09 Å. One As has 2 B at 1.97 Å and 1 Cl at 2.09 Å, and lies 0.91 Å from a site of As, which in the perfect crystal has 4 neighbours at a mean 2.07 Å. The host's other largest moves are B by 0.53 Å, B by 0.47 Å, B by 0.31 Å and B by 0.31 Å.", "nearest_atoms_Å": ["As 0.02 0.02 1.05", "Cl -0.02 -0.02 -1.05", "B -1.30 -1.30 -1.44", "B 1.50 -1.16 1.60", "B -1.16 1.50 1.60", "B 1.62 1.62 -1.30"]}, "Bader_charges_and_volumes_in_r²SCAN": "Cl -0.71 e and 16.7 Å³; As -0.18 e and 18.4 Å³", "elastic_dipole_eV": {"r²SCAN": [17.9, 17.9, 34.0, 4.6, 4.6, 2.4], "HSE06": [17.8, 17.8, 34.0, 4.5, 4.5, 1.9], "PBEsol": [17.1, 17.1, 30.8, 5.2, 5.2, 2.2]}, "relaxation_volume_Å3": {"r²SCAN": 26.5, "HSE06": 25.6, "PBEsol": 24.7}, "relaxation_volume_with_the_Fermi_level_at_the_conduction_band_Å3": {"r²SCAN": 25.4, "HSE06": 24.5, "PBEsol": 23.6}}, "hop": {"largest_moves_between_its_ends": "As by (-0.9, -0.9, 0.0) Å and Cl by (0.7, 0.7, 0.0) Å", "barrier_eV": {"r²SCAN": 1.62, "HSE06": 1.7, "PBEsol": 1.57}, "migration_dipole_eV": {"r²SCAN": [-3.7, -3.7, 12.4, 4.6, 4.6, 2.4], "HSE06": [-3.6, -3.6, 12.5, 4.5, 4.5, 1.9], "PBEsol": [-3.2, -3.2, 10.6, 5.2, 5.2, 2.2]}, "migration_volume_Å3": {"r²SCAN": 1.9, "HSE06": 2.0, "PBEsol": 1.6}, "slopes_of_the_barrier": {"meV_per_%_of_biaxial_strain": {"(0 0 1)": {"r²SCAN": 130, "HSE06": 131, "PBEsol": 118}, "(0 1 0), (1 0 0)": {"r²SCAN": -104, "HSE06": -107, "PBEsol": -90}}, "meV_per_%_of_strain_under_uniaxial_stress": {"[1 1 0]": {"r²SCAN": 40, "HSE06": 45, "PBEsol": 35}, "[1 -1 0]": {"r²SCAN": 88, "HSE06": 84, "PBEsol": 81}, "[1 0 -1], [0 1 -1]": {"r²SCAN": -4, "HSE06": -7, "PBEsol": 9}, "[0 1 1], [1 0 1]": {"r²SCAN": -98, "HSE06": -98, "PBEsol": -97}}}, "classical_rates_with_an_assumed_prefactor_of_1e13_per_s": {"at_400_°C": {"log10_of_hops_per_s": {"r²SCAN": 0.9, "HSE06": 0.3, "PBEsol": 1.2}, "factor_at_1_GPa_of_pressure": {"r²SCAN": 0.82, "HSE06": 0.81, "PBEsol": 0.84}, "range_of_the_methods_in_decades": 1.0}}}, "agreement_of_the_methods": "Each of the defect's volumes and slopes has 3 methods. Of the 11 that aren't close to zero, they differ on the sign of 1 (the uniaxial slope for the barrier on [1 0 -1]), and their range is a median 9% of the largest size.", "series_in_r²SCAN": {"hydrostatic_pressure": {"volume_change_%": [-1.5, 0.0, 1.5], "pressure_GPa": [2.18, 0.0, -2.04], "lowest_form": {"mean_distance_from_Cl_to_its_1_nearest_B_Å": [1.761, 1.766, 1.771]}, "saddle": {"mean_distance_from_Cl_to_its_1_nearest_B_Å": [1.851, 1.854, 1.857]}, "barrier_eV": [1.642, 1.617, 1.592]}, "biaxial_strain_on_(0 0 1)_unless_another_is_named": {"strain_%": [-2.0, -1.0, 0.0, 1.0, 2.0], "stress_GPa": [-7.02, -3.38, 0.0, 3.12, 6.01], "volume_change_per_unit_strain": 1.54, "lowest_form": {"plane": ["(1 0 0)", "(1 0 0)", null, "(0 0 1)", "(0 0 1)"], "mean_distance_from_Cl_to_its_1_nearest_B_Å": [1.757, 1.761, 1.766, 1.772, 1.778]}, "saddle": {"plane": ["(0 0 1)", "(0 0 1)", null, "(0 1 0)", "(0 1 0)"], "mean_distance_from_Cl_to_its_1_nearest_B_Å": [2.008, 1.862, 1.854, 1.859, 1.865]}, "barrier_eV": [1.317, 1.488, 1.617, 1.518, 1.418]}, "uniaxial_stress_along_[1 1 0]_unless_another_is_named": {"strain_%": [-1.0, 0.0, 1.0], "stress_GPa": [-3.29, 0.0, 3.1], "volume_change_per_unit_strain": 0.76, "lowest_form": {"direction": ["[1 0 1]", null, "[1 0 -1]"], "mean_distance_from_Cl_to_its_1_nearest_B_Å": [1.763, 1.766, 1.767]}, "saddle": {"direction": ["[1 -1 0]", null, "[0 1 1]"], "mean_distance_from_Cl_to_its_1_nearest_B_Å": [1.854, 1.854, 1.851]}, "barrier_eV": [1.659, 1.617, 1.649]}}, "run_times": ["r²SCAN relaxation and search for lower states of the perfect supercell, in the DFT code (256 atoms): 276 s on 16 vCPUs (AMD EPYC).", "r²SCAN relaxation and search for lower states, in the DFT code (257 atoms): 416 s on 16 vCPUs (AMD EPYC).", "r²SCAN relaxations and searches for lower states under strain of the perfect supercell, in the DFT code, 8 runs (256 atoms): 374 to 2,230 s each on 16 vCPUs (AMD EPYC, Intel Xeon).", "r²SCAN relaxations and searches for lower states under strain, in the DFT code (257 atoms): 4,305 s on 16 vCPUs (Intel Xeon).", "r²SCAN saddle search and search for lower states, in the DFT code (257 atoms): 2,395 s on 16 vCPUs (AMD EPYC 9755).", "r²SCAN saddle searches and searches for lower states under strain, in the DFT code (257 atoms): 12,201 s on 16 vCPUs (Intel Xeon).", "HSE06 relaxation and search for lower states of the perfect supercell, in the DFT code (256 atoms): 41 s on one H200.", "HSE06 relaxation and search for lower states, in the DFT code (257 atoms): 57 s on one H100.", "HSE06 saddle search and search for lower states, in the DFT code (257 atoms): 65 s on one H100.", "PBEsol relaxation and search for lower states of the perfect supercell, in the DFT code (256 atoms): 328 s on 16 vCPUs (AMD EPYC 9755).", "PBEsol relaxation and search for lower states, in the DFT code (257 atoms): 173 s on 16 vCPUs (AMD EPYC).", "PBEsol saddle search and search for lower states, in the DFT code (257 atoms): 210 s on 16 vCPUs (AMD EPYC)."]}